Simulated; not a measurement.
{"formula": "FeSn", "space_group": "P6/mmm", "property": "Raman spectrum", "method": {"name": "harmonic modes at Γ, from force constants by displacements in r²SCAN", "program": "The DFT code, with our own scripts for the modes and their symmetries", "known_error": "In our tests on 8 metals, half of 23 measured Raman lines were met within 2.1%, but three were 13 to 15% off."}, "notes": ["The lines' areas aren't calculated.", "Scattering by magnons is left out.", "The k-points can move a metal's low modes far: in our tests a denser mesh raised one by half in one metal, and made a large imaginary one real in another.", "The values leave out spin–orbit coupling.", "The remaining notes are on the crystal's structure and ground state.", "r²SCAN puts the magnetic metals Cr, Fe and Co too low in energy beside many of their compounds, so one that has been made can seem unstable, most of all where that element is among its competing phases. r²SCAN puts grey tin, the reference for Sn, about 0.1 eV per atom too far below white tin, the metal (against the real difference in Mehl et al., arXiv:2010.07168). So a metal's formation energy can be about 0.1 eV too high for each Sn atom, as our fit to measured intermetallics also finds, with a wide scatter. That changes its energy above the hull only where elemental Sn is a competing phase.", "r²SCAN can give a metal moments that are too large, or that the real one lacks, and can choose the wrong order."], "caution": "Some of these results are doubtful; see the notes after them.", "structure": {"cell": {"a": 5.31, "c": 4.515}, "sites": [["Fe", "3f", 0.5, 0, 0], ["Sn", "1a", 0, 0, 0], ["Sn", "2d", "1/3", "2/3", 0.5]], "relaxed_in": "r²SCAN", "starting_structure": "a measured one from the Crystallography Open Database"}, "values": {"lines_allowed_by_symmetry": 1, "strongest_line_cm-1": 145, "strongest_line_percent_of_area": null, "strongest_line_efficiency_1e-9_per_cm_per_sr": null, "total_efficiency_1e-9_per_cm_per_sr": null, "lines": [{"frequency_cm-1": 145, "symmetry": "E2g", "kinetic_energy_and_motion": "Sn 100%"}], "optical_modes_by_where_symmetry_allows_them": {"Raman": "E2g", "infrared": "2A2u + 3E1u", "neither Raman nor infrared": "B1g + B1u + B2u + E2u"}}, "ground_state": {"method": "r²SCAN", "program": "dft", "energy_above_hull_meV_per_atom": 69, "magnetic_order": "ferromagnetic"}, "notes_on_the_results": {"notes": ["In r²SCAN the crystal has no gap, so any laser would be in resonance.", "A separate calculation of its harmonic spectrum, by frozen waves, found no imaginary mode at its own wavevectors."]}, "run_times": {"this_property": ["r²SCAN finite-difference Γ-point phonons with their ground state (6 atoms, 1,100 k-points, spin-polarised): 3.9 min on 16 vCPUs (AMD EPYC)."]}}